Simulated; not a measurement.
{"film": "amorphous In–Ga–Zn oxide (In:Ga:Zn = 5:1:6)", "defect": "one added H", "series": "Added H atoms in amorphous In–Ga–Zn oxide (In:Ga:Zn = 5:1:6), from site to site", "method": "Plane-wave PAW DFT in our DFT code, at the one k-point (¼, ¼, ¼) and at the film's own fixed lattice. r²SCAN found the structures, with the middle of a smooth cutoff at 330 eV in the searches and then at 540 eV. HSE06, DD-PBE0 and HISS are single points at those structures, at 510 eV. DD-PBE0 has 1/ε∞ = 0.256 of exact exchange, by the film's calculated ε∞, and HISS is a double range-separated hybrid. An even number of electrons was relaxed without spin, and then tested for a lower magnetic state in r²SCAN, but in the hybrids only at saddles with a narrow gap. \"HSE06, relaxed\" is no single point, but has each structure converged again in HSE06. At each charge DFT relaxed starting structures about the site, and for a full shell that stayed there a learned potential proposed more. The lowest form at the site was taken, which needn't be the lowest in the cell. Where hops were searched, it then settled, step by step, into any lower minimum that it reaches with its electrons kept, either over less than 0.2 eV or, if that minimum is no hop away, by a way no higher than its lowest hop. Values are for the settled form unless they say otherwise. H was searched throughout one sphere, of radius 3.5 Å about an O, so its forms lie at different places. At +1 it's a hydroxyl. At −1 it was searched as H⁻ on metal, and separately as a hydroxyl beside two electrons that metals trap within 4.2 Å of the H, and a level takes the lower of those in each method unless it says otherwise. That second search mostly began by drawing two metals together as the O between them made way. It had no learned potential, hops or settling, so how fast its form arises is unknown, and charge 0 wasn't started from it. A formation energy has the Fermi level at the conduction edge, counts O from ½O₂ and H from ½H₂ at rest, and has Kumagai and Oba's correction for a charge's images. A level (q/q′) is the Fermi level at which those charges tie. Levels are counted from the same method's conduction edge in the perfect cell, with its atoms at rest, so a negative one is in the gap and a positive one in the band. That edge is at Γ, from a 2×2×2 mesh. Electrons that spread over more than a quarter of the atoms are the band's, and give no value. Atoms' shares and charges, lengths and harmonic wavenumbers are r²SCAN's. A free energy adds the ideal gas and three modes for each atom that comes or goes, and no other change in the film's vibrations or edges. To see whether the glass itself had relaxed, each full shell's form was undone, with any missing O put back in the best of up to 25 holes. A form one hop away wasn't, and may include such a gain. It's the end of one of the lowest few hops, and others may end lower. In, Ga and Zn count as bonded to O within 2.65, 2.35 and 2.5 Å, and to H within 2.45, 2.2 and 2.25. A bond to O is broken or made if it passes that by 0.15 Å on both sides. Coordinates are in Å from the O, the vacant site, the H or the middle of two H.", "film's_making": "The film is modelled by 7 cubic, periodic and stoichiometric cells of 162 atoms, with no surface and no hydrogen of their own. A learned potential cooled each from a melt, at 10 K/ps from 1,900 to 700 K, at no pressure. 1 more of this film's cells was dropped for beginning to crystallise. r²SCAN relaxed the cells to zero pressure, though a cube keeps a shear stress of about 1 GPa, and aged them: it put a vacancy (neutral, and +2) or a proton at each O, or a hydride beside each metal atom, relaxed, undid that and relaxed again, and kept any form that was over 0.04 eV lower with no O–O or metal–metal bond. A wider search can still find lower ones. A sputtered or ALD film isn't made so, and its structure may differ.", "known_errors": "At 34 sites r²SCAN's search was repeated with twice the effort and another seed. Of their 60 forms, 49 kept their energy within 0.05 eV. Seven came out lower, by up to 0.4 eV (about 30% of r²SCAN's gap), and four higher, by up to 0.75. Forms in five compositions were relaxed again in cells eight times as large, in r²SCAN at the lower cutoff and with no new search. Some bare vacancies then gave their electrons to the band, and fell by 0.4 to 1.5 eV (30% of r²SCAN's gap or more), so the small cell can hold forms that a film wouldn't. They were all three neutral ones whose filled level lay within 0.3 eV of the conduction edge, three of 13 from there to 0.7, and seven of nine at +1 within 0.6, but none of 13 deeper forms. With electrons kept at the defect, 39 levels moved by 0.05 eV (root mean square; 4% of that gap), and 81 formation energies by 0.06, but 20 others, in which more than five atoms move over 0.5 Å, by 0.18 (15%). At the same structures, 16 r²SCAN levels differed in VASP by 0.04 eV, and 40 formation energies by 0.07 (root mean squares; 3 and 5% of the gap). From each method's conduction edge, 29 levels lay on average 0.57 eV higher in r²SCAN than in the RPA with G₀W₀'s edge, and 0.40 higher in HSE06 (19 and 14% of G₀W₀'s gap). DD-PBE0's and HISS's differed from the RPA's by 2 and 5% of it (root mean squares), though their gaps are 17% wider. Those tests were made before the hydroxyl was searched at −1. With about twice the starts its energy stayed within 0.05 eV at 17 of 24 sites, fell at six, by up to 0.3 eV (about 25% of r²SCAN's gap), and rose at one, by 0.4. A site then also starts from the whole cell's other minima, which lowered about one in eight, by a median of 0.3 eV and up to 1.2. Others may be missed by as much. In cells eight times as large, 20 forms with two electrons trapped beside one H were relaxed again too. Five of the nine whose filled level lay over r²SCAN's conduction edge or within 0.3 eV of it gave them to the band, but none of 11 deeper ones. With their electrons kept, their levels moved by 0.05 eV (root mean square; 3% of r²SCAN's gap). With the hydroxyl, 13 r²SCAN levels differed in VASP by 0.02 eV (2% of the gap), and 11 lay on average 0.57 eV over the RPA's, HSE06's 0.36 over, DD-PBE0's 0.04 under and HISS's 0.06 over (19, 12, 1 and 2% of G₀W₀'s gap). The correction for images puts its whole charge at the H, which by a model of two point charges lowers its level by about 0.02 eV.", "lab_check": "We found no measured thermodynamic level or formation energy of this defect in an amorphous film, so those and their trends with composition are unchecked. r²SCAN and HSE06 make H a shallow donor in crystalline ZnO, In₂O₃ and β-Ga₂O₃, as H or muonium is observed to be, while DD-PBE0 and HISS put its (+1/−1) level 0.3 eV under β-Ga₂O₃'s conduction edge. In dense amorphous InGaZnO₄ each method makes the lowest H⁺ stabler than the lowest H⁻ up to the conduction edge, in all eight cells, and in HSE06 no neutral atom was stable at any of 58 sites, as measured carriers and muons imply. A hydroxyl beside two trapped electrons, which was searched after that check, is stabler than the cell's lowest H⁺ at the edge in one of them in DD-PBE0 and HISS, and in none in r²SCAN or HSE06. With no bar set, H⁻'s filled level there (at the 50 or so sites where it stood out from the valence band) was on average 27% shallower in HSE06 than a measured state that grows with H but may be OH's, and 3 to 6% deeper in HISS and DD-PBE0. Five of hydrogen's harmonic wavenumbers in crystalline ZnO and In₂O₃ were 5.3% from measured ones in r²SCAN (root mean square, with the stretches' anharmonicity taken out), which just misses our bar of 5%. HSE06's gap of amorphous InGaZnO₄ is 21% under measured ones, and DD-PBE0's and HISS's are 8 to 9% over.", "cell": {"atoms": "In30 Ga6 Zn36 O90", "side_Å": 12.78, "film's_density_g/cm³": 6.14}, "site": "cell 5, site 76, an O that was chosen at random, apart from its cell's others", "cell's_gap_eV": {"r²SCAN": 1.11, "HSE06": 2.16, "DD-PBE0": 2.91, "HISS": 3.03, "HSE06, relaxed": 2.22}, "calculated_static_permittivity_in_the_correction": 13.6, "charges": [{"charge": "+1", "starting_structures": "56, of which 9 went to another place or bonding", "hydrogen_is": "a hydroxyl", "hydrogen": [{"nearest_O_Å": 0.97, "next_O_Å": 2.19, "between_those_O_Å": 3.0, "nearest_O's_metals": "Zn at 2.04 Å (4 O), Zn at 2.22 Å (5 O), In at 2.52 Å (6 O)", "Bader_charge_e": 0.56}], "from_the_chosen_site_Å": 3.05, "film's_change": {"furthest_move": "O by 0.38 Å", "bonds_broken": "1 Zn–O"}, "atoms_within_3.5_Å_xyz": "H 0.00 0.00 0.00; O 0.82 -0.13 -0.50; O -1.62 1.46 0.24; Zn 1.45 1.79 -0.79; Ga -1.44 1.45 -1.59; Zn 2.26 -0.76 1.07; O 0.64 -1.98 1.62; Zn -0.46 2.05 1.77; In 0.62 -2.64 -0.46; O -1.65 -0.06 -2.55; O -1.58 -2.51 -0.80; O 1.09 2.76 0.87; O 0.40 0.81 2.97; Zn 0.11 -0.52 -3.10; O 0.08 2.35 -2.12; Zn -2.95 0.42 1.16; O -2.27 -1.20 2.07; In -0.53 -1.05 3.24", "H's_wavenumbers_cm⁻¹": [3668, 864, 719], "formation_energy_eV": {"r²SCAN": -1.26, "HSE06": -1.09, "DD-PBE0": -0.78, "HISS": -0.81, "HSE06, relaxed": -1.06}, "of_which_the_images'_correction_in_r²SCAN_eV": 0.11, "to_add_for_a_free_energy_eV": {"for its H, against 0.05 bar of H₂": {"100 °C": 0.44, "250 °C": 0.56}}}, {"charge": "0", "searched_without": "any start from the hydroxyl beside trapped electrons, which with one electron may be a form too, and the lowest", "starting_structures": "2, of which 2 gave electrons to the conduction band", "no_form": "r²SCAN found none here, and the hybrids weren't tried."}, {"charge": "−1", "searched_as": "H⁻ on metal", "starting_structures": "45, of which 13 went to another place or bonding and 11 gave electrons to the conduction band", "hydrogen_is": "H on metal", "hydrogen": [{"nearest_O_Å": 2.623, "its_metals": "Zn at 1.71 Å (4 O), In at 1.87 Å (5 O), Zn at 2.17 Å (3 O)", "Bader_charge_e": -0.46}], "from_the_chosen_site_Å": 3.69, "film's_change": {"furthest_move": "O by 1.23 Å", "move_over_0.5_Å": "4 O and 1 Zn", "bonds_broken": "2 In–O and 3 Zn–O", "bonds_made": "2 Ga–O and 2 Zn–O"}, "atoms_within_3.5_Å_xyz": "H 0.00 0.00 0.00; Zn -0.66 -0.92 1.28; In -0.09 1.55 -1.04; Zn 1.74 0.60 1.15; O 0.64 -0.07 2.54; O 1.51 0.67 -2.05; O 0.44 -2.64 0.44; O -2.59 -0.27 0.82; O -1.39 2.56 0.40; O 1.99 2.19 0.15; O 2.89 -0.73 0.40; O -1.96 1.02 -2.06; Zn 0.22 -2.96 -1.47; Zn 2.80 -0.89 -1.55; Zn -3.35 0.12 -0.91", "H's_wavenumbers_cm⁻¹": [1639, 790, 609], "highest_filled_Kohn–Sham_level_with_over_8%_on_H,_where_near_or_over_the_valence_edge_eV": {"HSE06": -1.75, "DD-PBE0": -2.49, "HISS": -2.54, "HSE06, relaxed": -1.83}, "formation_energy_eV": {"r²SCAN": 0.73, "HSE06": 0.48, "DD-PBE0": 0.15, "HISS": 0.01, "HSE06, relaxed": 0.44}, "of_which_the_images'_correction_in_r²SCAN_eV": 0.15, "to_add_for_a_free_energy_eV": {"for its H, against 0.05 bar of H₂": {"100 °C": 0.3}}}, {"charge": "−1", "searched_as": "a hydroxyl beside two trapped electrons", "starting_structures": "97, of which 64 gave electrons to the conduction band, 2 trapped their charge elsewhere in the film and 2 went to another place or bonding", "hydrogen_is": "a hydroxyl", "hydrogen": [{"nearest_O_Å": 0.979, "next_O_Å": 1.76, "between_those_O_Å": 2.68, "nearest_O's_metals": "Zn at 1.98 Å (4 O), Zn at 2.15 Å (4 O), In at 2.16 Å (5 O)", "Bader_charge_e": 0.59}], "trapped_electrons": {"of_the_highest_filled_level": "In with 4 O has 19% (and gains 0.65 e), In with 5 O has 14% (and gains 0.31 e)", "closest_of_those_metals": "In–In at 2.90 Å, against 3.48 in the perfect film"}, "from_the_chosen_site_Å": 3.14, "film's_change": {"furthest_move": "O by 1.96 Å", "move_over_0.5_Å": "4 O", "bonds_broken": "2 In–O and 4 Zn–O", "bonds_made": "1 Ga–O and 3 Zn–O"}, "atoms_within_3.5_Å_xyz": "H 0.00 0.00 0.00; O -0.38 0.88 0.19; O 0.31 -1.70 0.34; Zn 0.24 -1.53 -1.67; Zn -1.36 0.48 1.86; Zn 1.26 1.62 1.36; O 2.53 0.33 0.72; In -0.36 2.64 -1.07; Zn 2.68 0.01 -1.17; Ga -1.24 -2.44 1.10; O 0.18 1.11 2.86; O -1.44 -1.07 -2.54; In 2.27 -1.81 1.24; O 1.65 -0.53 -2.72; O -2.02 -1.33 2.36; O -3.17 0.88 1.18", "H's_wavenumbers_cm⁻¹": [3417, 889, 776], "trapped_electrons'_Kohn–Sham_level_eV": {"r²SCAN": -0.02, "HSE06": -0.56, "DD-PBE0": -1.25, "HISS": -1.01, "HSE06, relaxed": -0.69}, "formation_energy_eV": {"r²SCAN": 0.42, "HSE06": 0.16, "DD-PBE0": -0.17, "HISS": -0.19, "HSE06, relaxed": 0.12}, "of_which_the_images'_correction_in_r²SCAN_eV": 0.11, "to_add_for_a_free_energy_eV": {"for its H, against 0.05 bar of H₂": {"100 °C": 0.43}}, "relaxed_at_+1,_in_r²SCAN_at_the_lower_cutoff": {"over_the_form_given_at_+1_eV": 0.78, "film's_furthest_atom_from_its_first_place_Å": 1.94}}], "level_(+1/−1)_from_the_conduction_edge_eV": {"r²SCAN": 0.84, "HSE06": 0.63, "DD-PBE0": 0.3, "HISS": 0.31, "HSE06, relaxed": 0.59}, "that_level_with_each_form_at_−1_eV": {"searched as H⁻ on metal": {"r²SCAN": 0.99, "HSE06": 0.79, "DD-PBE0": 0.46, "HISS": 0.41, "HSE06, relaxed": 0.75}, "searched as a hydroxyl beside two trapped electrons": {"r²SCAN": 0.84, "HSE06": 0.63, "DD-PBE0": 0.3, "HISS": 0.31, "HSE06, relaxed": 0.59}}, "stable_charge_at_the_conduction_edge,_before_any_hop": {"r²SCAN": "+1", "HSE06": "+1", "DD-PBE0": "+1", "HISS": "+1", "HSE06, relaxed": "+1"}, "those_methods_agree_on_it": true, "notes": ["In the first form at −1, it settled outside the places or the bonding that were searched, and the values are for where it went.", "In the second form at −1, in r²SCAN, the highest filled level lies over the conduction edge or within 0.3 eV of it, so in a larger cell the band may take its electrons.", "In the second form at −1, the film doesn't go back once the defect is undone, but in r²SCAN stays 0.23 eV over where it began."], "note_on_the_runs": "A run of rough relaxations has up to four, with the time of all and the steps of the longest.", "run_times": ["rough r²SCAN relaxations of a search, in our DFT code, 33 runs (162 to 163 atoms): 46 to 552 s each on 8 vCPUs (AMD EPYC, Intel Xeon).", "relaxations with a learned potential, and not DFT, 2 runs (163 atoms): 7 s each on one shared H100.", "r²SCAN relaxation and single point, in our DFT code, 5 runs (162 to 163 atoms): 155 to 373 s each on 8 vCPUs (AMD EPYC).", "single points in HSE06, DD-PBE0, HISS, with the search for lower states, in our DFT code, 3 runs (162 to 163 atoms): 37 to 48 s each on one H200.", "HSE06 relaxation and single point, in our DFT code, 3 runs (162 to 163 atoms): 19 to 26 s each on one H200.", "r²SCAN force constants by finite differences, in our DFT code, 3 runs (163 atoms): 164 to 306 s each on 8 vCPUs (AMD EPYC).", "the molecule H₂ in each method, in our DFT code (2 atoms): 73 s on one H200.", "rough r²SCAN relaxations of a search, in our DFT code, 27 runs (162 to 163 atoms): 99 to 1,597 s each on 4 vCPUs (AMD EPYC, Intel Xeon).", "single points in HSE06, DD-PBE0, HISS, with the search for lower states, in our DFT code (163 atoms): 44 s on one H100.", "HSE06 relaxation and single point, in our DFT code (163 atoms): 25 s on one H100.", "r²SCAN relaxation and single point, in our DFT code (162 atoms): 17 s on one H200.", "single points in r²SCAN, HSE06, DD-PBE0, HISS, with the search for lower states, in our DFT code (162 atoms): 128 s on one H200.", "single points in HSE06, with the search for lower states, in our DFT code (162 atoms): 34 s on one H200."]}